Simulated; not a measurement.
{"formula": "BaPd(IO3)4", "space_group": "P1", "property": "Seebeck coefficient against doping and temperature", "of": {"carriers": "electrons"}, "method": {"name": "Boltzmann equation at a constant relaxation time, on r²SCAN's bands with spin–orbit coupling", "program": "The DFT code and BoltzTraP2 26.3.1", "known_error": "In our only tests with gaps over 1 eV in r²SCAN, on three oxides and TiCoSb, whose gaps reach 2.2 eV, it fell short of all 14 measured coefficients, typically by a third."}, "notes": ["BoltzTraP2 interpolated the bands from 341 k-points that symmetry leaves distinct, and misses further points near the edges by about 1 meV.", "Each mass is that of one parabolic band with as many electrons and the same conductivity or Seebeck coefficient.", "While one sign of carrier conducts, the coefficient depends on how the relaxation time changes with energy, and not on its length. The second set of values has scattering in proportion to the density of states, which in doped crystals missed measurements by more, nearly always falling short, and sometimes had the wrong sign.", "The highest power factor is sought among the dopings of 10¹⁷ to 10²¹ per cm³ that give the coefficient the carriers' own sign, and leave the Fermi level within 0.5 eV of the gap.", "Doping only moves the Fermi level in the static crystal's bands, which is crude at 10²¹ per cm³. Phonon drag and polarons are left out, and whether the crystal can be so doped or so heated isn't calculated.", "The remaining notes are on the crystal's structure and ground state.", "In our tests on compounds of Rh, Ir, Pd, Pt or Au with oxygen or a halogen, the gap in r²SCAN was typically 30 to 50% narrower than HSE06's, which may itself be too wide."], "caution": "Some of these results are doubtful; see the notes after them.", "structure": {"cell": {"a": 5.835, "b": 7.374, "c": 8.109, "alpha": 105.35, "beta": 94.36, "gamma": 112.66}, "sites": [["Ba", "1a", 0.0008, 0.0003, 0.0003], ["Pd", "1a", 0.2191, 0.9977, 0.4747], ["I", "1a", 0.3011, 0.6928, 0.6898], ["I", "1a", 0.3075, 0.6432, 0.1739], ["I", "1a", 0.6111, 0.3441, 0.848], ["I", "1a", 0.6823, 0.308, 0.3425], ["O", "1a", 0.0326, 0.3955, 0.0943], ["O", "1a", 0.0801, 0.7809, 0.5928], ["O", "1a", 0.111, 0.7894, 0.2356], ["O", "1a", 0.1692, 0.697, 0.8862], ["O", "1a", 0.2919, 0.2109, 0.7066], ["O", "1a", 0.3401, 0.2131, 0.3528], ["O", "1a", 0.424, 0.6436, 0.3865], ["O", "1a", 0.483, 0.3109, 0.0417], ["O", "1a", 0.5765, 0.9396, 0.774], ["O", "1a", 0.6306, 0.6018, 0.8781], ["O", "1a", 0.688, 0.0639, 0.2283], ["O", "1a", 0.8121, 0.3393, 0.5637]], "relaxed_in": "r²SCAN", "starting_structure": "a measured one from the Crystallography Open Database"}, "values": {"net_doping_per_cm3": [1e+18, 1e+19, 1e+20, 1e+21], "seebeck_coefficient_microvolt_per_K": {"300 K": [-705, -507, -311, -126], "600 K": [-751, -553, -354, -149], "900 K": [-759, -561, -361, -153]}, "seebeck_coefficient_with_scattering_by_density_of_states_microvolt_per_K": {"300 K": [-650, -453, -262, -113], "600 K": [-735, -537, -340, -145], "900 K": [-754, -555, -357, -152]}, "seebeck_coefficient_by_axis_microvolt_per_K": {"best conducting": {"300 K": [-712, -514, -318, -134], "600 K": [-757, -559, -360, -155], "900 K": [-763, -565, -365, -156]}, "second": {"300 K": [-675, -477, -280, -90], "600 K": [-721, -522, -324, -118], "900 K": [-736, -538, -338, -130]}, "third": {"300 K": [-694, -496, -298, -97], "600 K": [-728, -530, -330, -123], "900 K": [-740, -542, -343, -134]}}, "conductivity_over_relaxation_time_1e18_per_ohm_m_s": {"300 K": [0.0069, 0.069, 0.67, 6.0], "600 K": [0.0053, 0.053, 0.52, 4.7], "900 K": [0.0042, 0.042, 0.42, 3.7]}, "conductivity_over_relaxation_time_by_axis_1e18_per_ohm_m_s": {"best conducting": {"300 K": [0.016, 0.16, 1.6, 14], "600 K": [0.013, 0.13, 1.3, 12], "900 K": [0.011, 0.11, 1.0, 9.5]}, "second": {"300 K": [0.0035, 0.035, 0.34, 2.4], "600 K": [0.0021, 0.021, 0.2, 1.6], "900 K": [0.0015, 0.015, 0.14, 1.2]}, "third": {"300 K": [0.0012, 0.012, 0.12, 0.95], "600 K": [0.00078, 0.0078, 0.077, 0.63], "900 K": [0.00056, 0.0056, 0.055, 0.46]}}, "fermi_level_above_the_conduction_band_bottom_eV": {"300 K": [-0.15, -0.09, -0.03, 0.05], "600 K": [-0.35, -0.24, -0.11, 0.02], "900 K": [-0.57, -0.39, -0.21, -0.02]}, "conductivity_mass_in_electron_masses": {"300 K": [4.1, 4.1, 4.2, 4.7], "600 K": [5.3, 5.3, 5.4, 5.9], "900 K": [6.7, 6.7, 6.8, 7.6]}, "seebeck_mass_in_electron_masses": {"300 K": [5.1, 5.2, 5.2, 4.8], "600 K": [3.7, 3.7, 3.6, 3.0], "900 K": [2.6, 2.6, 2.6, 2.1]}, "highest_power_factor_over_relaxation_time_1e10_W_per_m_K2_s": {"300 K": 10, "600 K": 11, "900 K": 9.5}, "doping_at_that_power_factor_per_cm3": {"300 K": 6e+20, "600 K": 6e+20, "900 K": 6e+20}, "seebeck_coefficient_at_that_power_factor_microvolt_per_K": {"300 K": -171, "600 K": -192, "900 K": -200}, "gap_of_these_bands_eV": 2.28}, "ground_state": {"method": "r²SCAN", "program": "dft", "energy_above_hull_meV_per_atom": 0, "magnetic_order": "none"}, "notes_on_the_results": {"notes": ["The bands have a gap of 2.28 eV, against a gap of 2.35 eV without spin–orbit coupling.", "Within 0.3 eV of their bottom, the conduction bands have minima at a point near k = (0.14, 0.3, −0.35) (2 valleys, in one spin–orbit branch) and at the zone-boundary point k = (0.5, 0, −0.5) (one valley, in one spin–orbit branch, 0.03 eV higher). Here k is in the reciprocal axes of the conventional cell. Valleys with a barrier of under 15 meV between them count as one. Where the coupling parts the spins, a valley that is named for a point may lie beside it.", "The values without an axis are for grains of all orientations side by side. In so low a symmetry the axes are the conductivity's principal ones, which are found anew at each doping and temperature. It can conduct under 5% as well along the third as it does at best, so the coefficient there is of little use."]}, "run_times": {"this_property": ["r²SCAN+SOC single point with band energies, 3 runs (18 atoms, 36 k-points): from 54 s (bands at 71 k-points) to 2.3 min (bands at 155 k-points) on 16 vCPUs (AMD EPYC), summing to 5.2 min.", "BoltzTraP2, band interpolation and Boltzmann transport (18 atoms, 16 bands, 341 irreducible k-points): 5 s on 4 vCPUs (Intel Xeon).", "BoltzTraP2, band interpolation and search for valleys (18 atoms, 16 bands, 341 irreducible k-points): 2 s on 4 vCPUs (Intel Xeon).", "Together these used 84 vCPU-minutes."]}}